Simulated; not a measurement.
{"formula": "PbMn5Br12", "space_group": "C2/m", "property": "magnetic ground state among collinear orders", "method": {"name": "r²SCAN+U+rVV10 (U = 1.7 eV on Mn)", "program": "dft", "known_error": "On oxides and halides with a U in our tests, it told rightly whether a magnet has a net moment or is an antiferromagnet in 158 of 184, missed measured ordered moments by 0.3 μB on average, and gave an order to 10 of 11 that really have none. Its competing phases and elements may have used any of our builds. Put on one zero, their energies agreed within 0.13 meV per atom in nine of ten, but about one magnetic run in fifty ended in another state."}, "notes": ["The moments are spins alone, and a site's is that within a sphere whose radius is about 0.4 of its atom's shortest bond.", "A label such as Mn1 counts that element's sites, in the structure's order.", "The values with spin–orbit coupling rest on a further run, with no atom moved and the spins started along c. All the others leave it out.", "In our tests on five chlorides and bromides, the gap in r²SCAN with a U was up to 1.5 eV too narrow.", "With spin–orbit coupling a gap in r²SCAN+U+rVV10 is usually too narrow, so it needn't be nearer the real one than the gap without."], "caution": "Some of these results are doubtful; see the notes after them.", "values": {"magnetic_order": "ferrimagnetic", "kind_of_order_is_decided_in_this_method": false, "net_moment_μB_per_formula_unit": 5.0, "magnetisation_T": 0.11, "site_moments_μB": {"Mn1": 4.59, "Mn2": -4.56, "Mn3": 4.59, "Br1": 0.06, "Br2": -0.05, "Br3": 0.06, "Br4": -0.05}, "with_spin_orbit": {"sizes_of_spin_moments_μB": {"Mn": 4.57}, "net_spin_moment_μB_per_formula_unit": 5.0}, "without_it_on_the_same_k_points": {"sizes_of_spin_moments_μB": {"Mn": 4.57}, "net_spin_moment_μB_per_formula_unit": 5.0}, "list_of_orders": [{"order": "the ground state's order (spins opposed in none of the Mn3–Mn3 pairs at 3.95 Å and all of the Mn1–Mn2 pairs at 6.67 Å)", "energy_meV_per_magnetic_atom": -0.8}, {"order": "spins opposed in none of the Mn3–Mn3 pairs at 3.95 Å and half of the Mn1–Mn2 pairs at 6.67 Å", "energy_meV_per_magnetic_atom": -0.4}, {"order": "parallel spins", "energy_meV_per_magnetic_atom": 0}, {"order": "spins opposed in all of the Mn3–Mn3 pairs at 3.95 Å and all of the Mn1–Mn2 pairs at 6.67 Å", "energy_meV_per_magnetic_atom": 1.4}]}, "structure": {"cell": {"a": 6.846, "b": 11.857, "c": 12.743, "beta": 100.31}, "sites": [["Pb", "2a", 0, 0, 0], ["Mn", "2d", 0, 0.5, 0.5], ["Mn", "4g", 0, 0.3333, 0], ["Mn", "4h", 0, 0.1663, 0.5], ["Br", "4i", 0.1263, 0, 0.3807], ["Br", "4i", 0.4109, 0, 0.1276], ["Br", "8j", 0.128, 0.3336, 0.3829], ["Br", "8j", 0.1417, 0.1842, 0.8724]], "relaxed_in": "r²SCAN+U+rVV10 (U = 1.7 eV on Mn)", "starting_structure": "a calculated one from the Alexandria database"}, "ground_state": {"method": "r²SCAN+U+rVV10", "program": "dft", "energy_above_hull_meV_per_atom": 19}, "notes_on_the_results": {"notes": ["By their coarse meshes of k-points, the list's energies can be several meV off.", "The magnetic order is undecided, since the lowest states are too close to rank with confidence. One of them has opposed spins and no net moment, and the values are for another. Spins are parallel out to 3.95 Å, and opposed in all of the Mn1–Mn2 pairs at 6.67 Å and in all of the Mn2–Mn3 pairs at 6.67 Å.", "This is the lowest state found from 36 collinear starts. The list's distances and energies, per Mn, are from rougher runs with fewer k-points, on the structure relaxed from parallel spins. With the full k-points, and relaxed only where that promised a gain, this state lies 0.8 meV per Mn below parallel spins. Relaxing this order promised next to no gain, so its structure is the one to which the parallel start relaxed. In the rougher runs, an opposed order at +1.2 meV per Mn has a gap in r²SCAN+U+rVV10 that is 0.30 eV wider than parallel spins'. The list leaves out further states, from +0.7 up."]}}